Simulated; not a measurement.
{"formula": "LiHAt", "space_group": "C2/m", "property": "effective masses", "method": {"name": "r²SCAN+rVV10 without spin–orbit coupling or phonons, as the bare bands' conductivity masses, averaged over each edge's carriers at 300 K", "program": "The DFT code and BoltzTraP2 26.3.1", "known_error": "Without spin–orbit coupling, masses in compounds of Tl, Pb, Bi, Po or At can be far off, and in our tests on two lead chalcogenides were about four times the measured ones or more."}, "notes": ["The layers lie in the ab plane.", "A carrier's mass is the harmonic mean over directions.", "The distance to the next band is the least at one k-point, among the states within 0.1 eV of the edge.", "Spin–orbit coupling on its heavy atoms can change the masses markedly.", "Coordinates of k are in the reciprocal axes of the conventional cell.", "The remaining notes are on the crystal's structure and ground state.", "Nearly all the compounds of At from which the hull is built are copies of like elements' compounds, so a missing competing phase is likelier than usual.", "Spin–orbit coupling, left out unless a result names it, is strong in At. In our r²SCAN tests it raised four astatides' formation energies by 0.2 eV per At atom, lowered KAtF₄'s by as much, and narrowed the astatides' gaps by up to 0.9 eV.", "The gap in r²SCAN+rVV10 is typically 20 to 30% too narrow, by our tests.", "With spin–orbit coupling a gap in r²SCAN+rVV10 is usually too narrow, so it needn't be nearer the real one than the gap without."], "caution": "Some of these results are doubtful; see the notes after them.", "values": {"electron_mass_mₑ": 0.49, "electron_masses_by_direction_mₑ": {"along b": 0.37, "at 15° from the normal to the bc plane": 0.38, "at 15° from c": 1.3}, "electron_mass_within_layers_mₑ": 0.38, "electron_density_of_states_mass_mₑ": 0.88, "effective_density_of_conduction_states_at_300_K_per_cm3": 2.1e+19, "conduction_bottom_at": "zone-boundary point k = (1, 0, −0.5)", "distance_to_the_next_conduction_band_eV": 0.58, "hole_mass_mₑ": 2.8, "hole_masses_by_direction_mₑ": {"along a": 1.9, "along b": 2.1, "along c": 15}, "hole_mass_within_layers_mₑ": 2.0, "hole_density_of_states_mass_mₑ": 5.4, "effective_density_of_valence_states_at_300_K_per_cm3": 3.1e+20, "valence_top_at": "Γ", "distance_to_the_next_valence_band_eV": 0.0}, "structure": {"cell": {"a": 8.179, "b": 4.746, "c": 8.427, "beta": 90.24}, "sites": [["Li", "4i", 0.1677, 0, 0.3762], ["H", "4i", 0.4627, 0, -0.0254], ["At", "4i", 0.1671, 0, 0.7198]], "relaxed_in": "r²SCAN+rVV10", "starting_structure": "a guess, made by putting other elements into another crystal's structure, with its cell estimated from like compounds, by learned potentials and a fit to DFT's volumes"}, "ground_state": {"method": "r²SCAN+rVV10", "program": "dft", "energy_above_hull_meV_per_atom": 27, "magnetic_order": "none"}, "notes_on_the_results": {"notes": ["HSE06 puts the conduction bottom at zone-boundary point k = (0, 0, 0.5), so the electrons' masses may differ from these."]}, "run_times": {"this_property": ["r²SCAN+rVV10 single point with band energies (6 atoms, 64 k-points, bands at 95 k-points): 14 s on 4 vCPUs (Intel Xeon).", "r²SCAN+rVV10 single point with band energies, 4 runs (6 atoms, 64 k-points): from 12 s (bands at 260 k-points) to 17 s (bands at 320 k-points) on 16 vCPUs (Intel Xeon), summing to 55 s.", "BoltzTraP2, band interpolation and Boltzmann transport (6 atoms, 6 bands, 602 irreducible k-points): 7 s on 4 vCPUs (Intel Xeon).", "Together these used 16 vCPU-minutes."]}}